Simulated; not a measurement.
{"formula": "Sr2MgP2", "space_group": "Cmc2_1", "property": "Bader charges", "method": {"name": "r²SCAN+rVV10, with Bader's analysis of the density", "program": "our DFT code", "known_error": "In our tests on over 100 crystals, our DFT code's and VASP's mean charges of an element differed by 0.01 e in the median, and by about 0.3 e at most, in perchlorates, where our DFT code's match a calculation with all the electrons."}, "notes": ["Sites are numbered by element in the order of the structure's list, and are given only where an element's atoms differ by 0.05 e or more.", "A Bader charge is not an oxidation state: in a salt it's usually smaller, and in an alloy it also counts how the atoms share the space.", "Our own script averages the atoms' charges, and gives any maximum of the density on a bond between two like atoms of a non-metal or metalloid to those atoms.", "The remaining notes are on the crystal's structure and ground state.", "The gap in r²SCAN+rVV10 is typically 20 to 30% too narrow, by our tests."], "structure": {"cell": {"a": 4.321, "b": 16.373, "c": 7.532}, "sites": [["Sr", "4a", 0, 0.0386, 0], ["Sr", "4a", 0, 0.2038, 0.3342], ["Mg", "4a", 0, 0.4052, 0.1474], ["P", "4a", 0, 0.1706, 0.7289], ["P", "4a", 0, 0.4415, 0.7992]], "relaxed_in": "r²SCAN+rVV10", "starting_structure": "a calculated one, made by putting other elements into a structure from the Materials Project or the Crystallography Open Database and relaxing it with the learned potential PET-OMat"}, "values": {"mean_charges_e": {"Sr": 1.41, "Mg": 1.57, "P": -2.2}, "charges_of_unlike_sites_e": {"Sr1": 1.38, "Sr2": 1.44}, "mean_basin_volumes_Å3": {"Sr": 20.5, "Mg": 6.9, "P": 42.7}}, "ground_state": {"method": "r²SCAN+rVV10", "program": "our DFT code", "energy_above_hull_meV_per_atom": 0, "magnetic_order": "none"}, "run_times": {"this_property": ["Our DFT code, r²SCAN+rVV10 single point with Bader charges (10 atoms, 160 k-points): 20 s on 4 vCPUs (AMD EPYC)."]}}